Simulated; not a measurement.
{"formula": "Ti4Mn3Au", "space_group": "P4/mmm", "property": "Mössbauer parameters", "of": {"nucleus": "197Au"}, "method": {"name": "r²SCAN", "program": "dft", "known_error": "Those of linear gold(I) were 11 to 38% too small, and those of square-planar gold(III) up to 1.9 mm/s off, most of all where the measured one is near zero. These runs use the DFT code's usual PAW data, as the ground state did."}, "notes": ["The hyperfine field rests on the calculated magnetic order, leaves out its orbital and dipolar parts, which can be as large, and isn't given as a value. It has hardly been tested at this nucleus, and may be several times off.", "Spin–orbit coupling is left out, which can move the gradients at and beside Au. In our tests it moved some heavy elements' by next to nothing, and Bi's in Bi₂Se₃ by over half.", "The gradients are those of the magnetic state, whose order, uneven filling of the orbitals or slight distortion can give a site a gradient or an asymmetry that the structure's symmetry forbids.", "The line was fitted to shifts from −1.47 to +2.45 mm/s, so one outside that range may be further off.", "The remaining notes are on the crystal's structure and ground state.", "r²SCAN can give a metal moments that are too large, or that the real one lacks, and can choose the wrong order."], "values": {"sites": {"Au": {"isomer_shift_mm_per_s": null, "quadrupole_splitting_mm_per_s": -1.93, "Vzz_1e21_V_per_m2": -18.2, "asymmetry": 0, "Vzz_axis": "along c", "contact_hyperfine_field_T": null}}}, "structure": {"cell": {"a": 3.021, "c": 12.671}, "sites": [["Ti", "2g", 0, 0, 0.1282], ["Ti", "2g", 0, 0, 0.3523], ["Mn", "1c", 0.5, 0.5, 0], ["Mn", "2h", 0.5, 0.5, 0.2444], ["Au", "1d", 0.5, 0.5, 0.5]], "relaxed_in": "r²SCAN", "starting_structure": "a guess, made by putting other elements into another crystal's structure, and relaxing or resizing it with learned potentials"}, "ground_state": {"method": "r²SCAN", "program": "dft", "energy_above_hull_meV_per_atom": null, "magnetic_order": "ferrimagnetic"}, "notes_on_the_results": {"notes": ["The parameters are for atoms at rest. Velocities are for the γ ray of 77.3 keV. The splitting has the sign of eQVzz, for the ground level's tabulated quadrupole moment Q of +547 mb (Stone, IAEA, INDC(NDS)-0833, 2021).", "At Au the isomer shift comes out as +4.97 mm/s.", "At Au the calculation gives a contact hyperfine field of +17.7 T, counted as positive along the crystal's net spin moment.", "By Löwdin's projections in the DFT code, Au's d orbitals hold 9.59 electrons, and dxy + dx²−y² − (dxz + dyz)/2 − dz² is +0.02, with z along the axis of Vzz. These counts move charge from anions to cations, so they compare only between sites with like neighbours, and to about 0.03 electron. A positive imbalance makes Vzz more positive, but uneven p orbitals, which aren't counted, often outweigh it.", "The isomer shift is against a source in Pt, from the density at the nucleus by a straight line that is fitted to the measured shifts of 12 sites. It misses those by nearly a fifth of their range, so the shift isn't given as a value.", "The remaining notes are on the crystal's structure and ground state.", "We don't give the energy above the hull, which is in doubt."]}, "run_times": {"this_property": ["r²SCAN single point with electric field gradients (8 atoms, 3,528 k-points, spin-polarised): 58 s on 16 vCPUs (Intel Xeon).", "r²SCAN single point with electric field gradients on a coarser k-mesh as a check (8 atoms, 1,734 k-points, spin-polarised): 2.7 min on 4 vCPUs (Intel Xeon).", "r²SCAN single point (8 atoms, 768 k-points, spin-polarised): 1.7 min on 4 vCPUs (AMD EPYC).", "Together these used 33 vCPU-minutes."]}}